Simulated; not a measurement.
{"series": "on α-cristobalite SiO₂(101) with 4.9 single silanols per nm²: first a precursor of Si binds at O–H and loses Cl as HCl; and in this step the radical OH replaces the grafted group's Cl, which leaves as a radical", "what_changes": "the rest of the precursor", "about": "These values are gathered from the members' own records, and the series may have further members that aren't given here. A pair of members is compared in the methods that have both. The methods disagree on it if two put it in opposite orders, each by more than any stated margin, and it's otherwise too close to tell if one is within that margin. Signs are counted likewise. A percentage is null where the mean size is within the margin. Agreement between methods doesn't show that they're right.", "quantities": [{"quantity": "the barrier from the lowest earlier minimum on the surface to the saddle, in eV", "methods_and_checks": ["Plane-wave PAW DFT on slabs in VASP 6.6.1, with no zero-point terms. A learned potential proposed the structures, r²SCAN+rVV10 converged them, and any other method is a single point on those. This sort of step hasn't been checked against measurements. Where 17 of our saddles' energies from the gas were set against experiments, mostly for small molecules on silicon and metals, r²SCAN+rVV10 was off by 0.38 eV on average (70% of their mean size), and too low in 16. On the same structures the error was 0.30 eV (55%) in rev-vdW-DF2, 0.28 eV (51%) in RPBE. These checks, and any counts of repeated searches, are from calculations in our DFT code, another code. On our DFT code's structures for 81 cases, VASP's barriers and energies differed from that code's by a mean 0.016 eV in r²SCAN+rVV10 (1.4% of their mean size), by 0.009 eV or less in HSE06-D3(BJ) and RPBE (under 1%), and by 0.031 eV in rev-vdW-DF2 (3%). In the 38 quickest of 64 cases that were repeated whole, r²SCAN+rVV10's values differed by a median 0.013 eV (1%). But three of those searches ended with another path or site, and had values up to fourfold, or 1.5 eV, apart. RPBE has no dispersion term, so can put a state that dispersion binds, as it does a large adsorbed molecule, far too high. The methods' agreement is therefore also counted without it. A value “on a cluster” is a hybrid's on the slab, corrected to the named method on a cluster that is cut from it, and so isn't independent of that hybrid's."], "members": [{"member": "SiCl₄", "note": "Its own record lists a doubt.", "r²SCAN+rVV10": 0.04, "CCSD(T) on a cluster": 0.2, "HSE06-D3(BJ)": 0.11, "rev-vdW-DF2": -0.05, "RPBE": 0.12, "ωB97M-V on a cluster": 0.13}, {"member": "Si₂Cl₆", "note": "Its own record lists a doubt.", "r²SCAN+rVV10": 0.02, "CCSD(T) on a cluster": 0.11, "HSE06-D3(BJ)": 0.05, "rev-vdW-DF2": -0.04, "RPBE": 0.04, "ωB97M-V on a cluster": 0.07}], "agreement": {"margin": 0.03, "all methods but CCSD(T) on a cluster and RPBE and ωB97M-V on a cluster": {"on_each_member's_sign": {"agree": 0, "disagree": 2}, "on_each_pair's_order": {"agree": 0, "disagree": 0, "too_close_to_tell": 1}}, "all methods": {"on_each_member's_sign": {"agree": 0, "disagree": 2}, "on_each_pair's_order": {"agree": 0, "disagree": 0, "too_close_to_tell": 1}}, "HSE06-D3(BJ) against r²SCAN+rVV10": {"on_each_member's_sign": {"agree": 1, "disagree": 0, "too_close_to_tell": 1}, "on_each_pair's_order": {"agree": 0, "disagree": 0, "too_close_to_tell": 1}, "mean_difference": 0.05, "mean_absolute_difference_as_percent_of_the_mean_size": null, "mean_absolute_difference_in_changes_between_members_as_percent_of_their_mean_size": null}, "rev-vdW-DF2 against r²SCAN+rVV10": {"on_each_member's_sign": {"agree": 0, "disagree": 1, "too_close_to_tell": 1}, "on_each_pair's_order": {"agree": 0, "disagree": 0, "too_close_to_tell": 1}, "mean_difference": -0.075, "mean_absolute_difference_as_percent_of_the_mean_size": null, "mean_absolute_difference_in_changes_between_members_as_percent_of_their_mean_size": null}, "CCSD(T) on a cluster against r²SCAN+rVV10": {"on_each_member's_sign": {"agree": 1, "disagree": 0, "too_close_to_tell": 1}, "on_each_pair's_order": {"agree": 0, "disagree": 0, "too_close_to_tell": 1}, "mean_difference": 0.125, "mean_absolute_difference_as_percent_of_the_mean_size": null, "mean_absolute_difference_in_changes_between_members_as_percent_of_their_mean_size": null}, "RPBE against r²SCAN+rVV10": {"on_each_member's_sign": {"agree": 1, "disagree": 0, "too_close_to_tell": 1}, "on_each_pair's_order": {"agree": 0, "disagree": 0, "too_close_to_tell": 1}, "mean_difference": 0.05, "mean_absolute_difference_as_percent_of_the_mean_size": null, "mean_absolute_difference_in_changes_between_members_as_percent_of_their_mean_size": null}, "ωB97M-V on a cluster against r²SCAN+rVV10": {"on_each_member's_sign": {"agree": 1, "disagree": 0, "too_close_to_tell": 1}, "on_each_pair's_order": {"agree": 0, "disagree": 0, "too_close_to_tell": 1}, "mean_difference": 0.07, "mean_absolute_difference_as_percent_of_the_mean_size": null, "mean_absolute_difference_in_changes_between_members_as_percent_of_their_mean_size": null}}}, {"quantity": "the largest rise on the whole way from the reactants to the products, any desorption included, in eV", "methods_and_checks": ["Plane-wave PAW DFT on slabs in VASP 6.6.1, with no zero-point terms. A learned potential proposed the structures, r²SCAN+rVV10 converged them, and any other method is a single point on those. This sort of step hasn't been checked against measurements. Where 17 of our saddles' energies from the gas were set against experiments, mostly for small molecules on silicon and metals, r²SCAN+rVV10 was off by 0.38 eV on average (70% of their mean size), and too low in 16. On the same structures the error was 0.30 eV (55%) in rev-vdW-DF2, 0.28 eV (51%) in RPBE. These checks, and any counts of repeated searches, are from calculations in our DFT code, another code. On our DFT code's structures for 81 cases, VASP's barriers and energies differed from that code's by a mean 0.016 eV in r²SCAN+rVV10 (1.4% of their mean size), by 0.009 eV or less in HSE06-D3(BJ) and RPBE (under 1%), and by 0.031 eV in rev-vdW-DF2 (3%). In the 38 quickest of 64 cases that were repeated whole, r²SCAN+rVV10's values differed by a median 0.013 eV (1%). But three of those searches ended with another path or site, and had values up to fourfold, or 1.5 eV, apart. RPBE has no dispersion term, so can put a state that dispersion binds, as it does a large adsorbed molecule, far too high. The methods' agreement is therefore also counted without it. A value “on a cluster” is a hybrid's on the slab, corrected to the named method on a cluster that is cut from it, and so isn't independent of that hybrid's."], "members": [{"member": "SiCl₄", "note": "Its own record lists a doubt.", "r²SCAN+rVV10": 0.4, "CCSD(T) on a cluster": 0.28, "HSE06-D3(BJ)": 0.31, "rev-vdW-DF2": 0.47, "RPBE": 0.15, "ωB97M-V on a cluster": 0.3}, {"member": "Si₂Cl₆", "note": "Its own record lists a doubt.", "r²SCAN+rVV10": 0.33, "CCSD(T) on a cluster": 0.11, "HSE06-D3(BJ)": 0.21, "rev-vdW-DF2": 0.38, "RPBE": 0.06, "ωB97M-V on a cluster": 0.16}], "agreement": {"margin": 0.03, "all methods but CCSD(T) on a cluster and RPBE and ωB97M-V on a cluster": {"on_each_member's_sign": {"agree": 2, "disagree": 0}, "on_each_pair's_order": {"agree": 1, "disagree": 0}}, "all methods": {"on_each_member's_sign": {"agree": 2, "disagree": 0}, "on_each_pair's_order": {"agree": 1, "disagree": 0}}, "HSE06-D3(BJ) against r²SCAN+rVV10": {"on_each_member's_sign": {"agree": 2, "disagree": 0}, "on_each_pair's_order": {"agree": 1, "disagree": 0}, "mean_difference": -0.105, "mean_absolute_difference_as_percent_of_the_mean_size": 28.8, "mean_absolute_difference_in_changes_between_members_as_percent_of_their_mean_size": 42.9}, "rev-vdW-DF2 against r²SCAN+rVV10": {"on_each_member's_sign": {"agree": 2, "disagree": 0}, "on_each_pair's_order": {"agree": 1, "disagree": 0}, "mean_difference": 0.06, "mean_absolute_difference_as_percent_of_the_mean_size": 16.4, "mean_absolute_difference_in_changes_between_members_as_percent_of_their_mean_size": 28.6}, "CCSD(T) on a cluster against r²SCAN+rVV10": {"on_each_member's_sign": {"agree": 2, "disagree": 0}, "on_each_pair's_order": {"agree": 1, "disagree": 0}, "mean_difference": -0.17, "mean_absolute_difference_as_percent_of_the_mean_size": 46.6, "mean_absolute_difference_in_changes_between_members_as_percent_of_their_mean_size": 142.9}, "RPBE against r²SCAN+rVV10": {"on_each_member's_sign": {"agree": 2, "disagree": 0}, "on_each_pair's_order": {"agree": 1, "disagree": 0}, "mean_difference": -0.26, "mean_absolute_difference_as_percent_of_the_mean_size": 71.2, "mean_absolute_difference_in_changes_between_members_as_percent_of_their_mean_size": 28.6}, "ωB97M-V on a cluster against r²SCAN+rVV10": {"on_each_member's_sign": {"agree": 2, "disagree": 0}, "on_each_pair's_order": {"agree": 1, "disagree": 0}, "mean_difference": -0.135, "mean_absolute_difference_as_percent_of_the_mean_size": 37.0, "mean_absolute_difference_in_changes_between_members_as_percent_of_their_mean_size": 100.0}}}, {"quantity": "the saddle's energy from the gas, in eV", "methods_and_checks": ["Plane-wave PAW DFT on slabs in VASP 6.6.1, with no zero-point terms. A learned potential proposed the structures, r²SCAN+rVV10 converged them, and any other method is a single point on those. This sort of step hasn't been checked against measurements. Where 17 of our saddles' energies from the gas were set against experiments, mostly for small molecules on silicon and metals, r²SCAN+rVV10 was off by 0.38 eV on average (70% of their mean size), and too low in 16. On the same structures the error was 0.30 eV (55%) in rev-vdW-DF2, 0.28 eV (51%) in RPBE. These checks, and any counts of repeated searches, are from calculations in our DFT code, another code. On our DFT code's structures for 81 cases, VASP's barriers and energies differed from that code's by a mean 0.016 eV in r²SCAN+rVV10 (1.4% of their mean size), by 0.009 eV or less in HSE06-D3(BJ) and RPBE (under 1%), and by 0.031 eV in rev-vdW-DF2 (3%). In the 38 quickest of 64 cases that were repeated whole, r²SCAN+rVV10's values differed by a median 0.013 eV (1%). But three of those searches ended with another path or site, and had values up to fourfold, or 1.5 eV, apart. RPBE has no dispersion term, so can put a state that dispersion binds, as it does a large adsorbed molecule, far too high. The methods' agreement is therefore also counted without it. A value “on a cluster” is a hybrid's on the slab, corrected to the named method on a cluster that is cut from it, and so isn't independent of that hybrid's."], "members": [{"member": "SiCl₄", "note": "Its own record lists a doubt.", "r²SCAN+rVV10": -0.11, "CCSD(T) on a cluster": 0.17, "HSE06-D3(BJ)": 0.03, "rev-vdW-DF2": -0.25, "RPBE": 0.13, "ωB97M-V on a cluster": 0.05}, {"member": "Si₂Cl₆", "note": "Its own record lists a doubt.", "r²SCAN+rVV10": -0.25, "CCSD(T) on a cluster": 0.09, "HSE06-D3(BJ)": -0.08, "rev-vdW-DF2": -0.42, "RPBE": 0.06, "ωB97M-V on a cluster": -0.05}], "agreement": {"margin": 0.03, "all methods but CCSD(T) on a cluster and RPBE and ωB97M-V on a cluster": {"on_each_member's_sign": {"agree": 1, "disagree": 0, "too_close_to_tell": 1}, "on_each_pair's_order": {"agree": 1, "disagree": 0}}, "all methods": {"on_each_member's_sign": {"agree": 0, "disagree": 2}, "on_each_pair's_order": {"agree": 1, "disagree": 0}}, "HSE06-D3(BJ) against r²SCAN+rVV10": {"on_each_member's_sign": {"agree": 1, "disagree": 0, "too_close_to_tell": 1}, "on_each_pair's_order": {"agree": 1, "disagree": 0}, "mean_difference": 0.155, "mean_absolute_difference_as_percent_of_the_mean_size": 86.1, "mean_absolute_difference_in_changes_between_members_as_percent_of_their_mean_size": 21.4}, "rev-vdW-DF2 against r²SCAN+rVV10": {"on_each_member's_sign": {"agree": 2, "disagree": 0}, "on_each_pair's_order": {"agree": 1, "disagree": 0}, "mean_difference": -0.155, "mean_absolute_difference_as_percent_of_the_mean_size": 86.1, "mean_absolute_difference_in_changes_between_members_as_percent_of_their_mean_size": 21.4}, "CCSD(T) on a cluster against r²SCAN+rVV10": {"on_each_member's_sign": {"agree": 0, "disagree": 2}, "on_each_pair's_order": {"agree": 1, "disagree": 0}, "mean_difference": 0.31, "mean_absolute_difference_as_percent_of_the_mean_size": 172.2, "mean_absolute_difference_in_changes_between_members_as_percent_of_their_mean_size": 42.9}, "RPBE against r²SCAN+rVV10": {"on_each_member's_sign": {"agree": 0, "disagree": 2}, "on_each_pair's_order": {"agree": 1, "disagree": 0}, "mean_difference": 0.275, "mean_absolute_difference_as_percent_of_the_mean_size": 152.8, "mean_absolute_difference_in_changes_between_members_as_percent_of_their_mean_size": 50.0}, "ωB97M-V on a cluster against r²SCAN+rVV10": {"on_each_member's_sign": {"agree": 1, "disagree": 1}, "on_each_pair's_order": {"agree": 1, "disagree": 0}, "mean_difference": 0.18, "mean_absolute_difference_as_percent_of_the_mean_size": 100.0, "mean_absolute_difference_in_changes_between_members_as_percent_of_their_mean_size": 28.6}}}, {"quantity": "the adsorption energy, in eV", "methods_and_checks": ["Plane-wave PAW DFT on slabs in VASP 6.6.1, with no zero-point terms. A learned potential proposed the structures, r²SCAN+rVV10 converged them, and any other method is a single point on those. This sort of step hasn't been checked against measurements. Where 17 of our saddles' energies from the gas were set against experiments, mostly for small molecules on silicon and metals, r²SCAN+rVV10 was off by 0.38 eV on average (70% of their mean size), and too low in 16. On the same structures the error was 0.30 eV (55%) in rev-vdW-DF2, 0.28 eV (51%) in RPBE. These checks, and any counts of repeated searches, are from calculations in our DFT code, another code. On our DFT code's structures for 81 cases, VASP's barriers and energies differed from that code's by a mean 0.016 eV in r²SCAN+rVV10 (1.4% of their mean size), by 0.009 eV or less in HSE06-D3(BJ) and RPBE (under 1%), and by 0.031 eV in rev-vdW-DF2 (3%). In the 38 quickest of 64 cases that were repeated whole, r²SCAN+rVV10's values differed by a median 0.013 eV (1%). But three of those searches ended with another path or site, and had values up to fourfold, or 1.5 eV, apart. RPBE has no dispersion term, so can put a state that dispersion binds, as it does a large adsorbed molecule, far too high. The methods' agreement is therefore also counted without it. A value “on a cluster” is a hybrid's on the slab, corrected to the named method on a cluster that is cut from it, and so isn't independent of that hybrid's."], "members": [{"member": "SiCl₄", "note": "Its own record lists a doubt.", "r²SCAN+rVV10": -0.15, "CCSD(T) on a cluster": -0.03, "HSE06-D3(BJ)": -0.07, "rev-vdW-DF2": -0.2, "RPBE": 0.01, "ωB97M-V on a cluster": -0.08}, {"member": "Si₂Cl₆", "note": "Its own record lists a doubt.", "r²SCAN+rVV10": -0.27, "CCSD(T) on a cluster": -0.02, "HSE06-D3(BJ)": -0.12, "rev-vdW-DF2": -0.37, "RPBE": 0.02, "ωB97M-V on a cluster": -0.12}], "agreement": {"margin": 0.03, "all methods but CCSD(T) on a cluster and RPBE and ωB97M-V on a cluster": {"on_each_member's_sign": {"agree": 2, "disagree": 0}, "on_each_pair's_order": {"agree": 1, "disagree": 0}}, "all methods": {"on_each_member's_sign": {"agree": 0, "disagree": 0, "too_close_to_tell": 2}, "on_each_pair's_order": {"agree": 0, "disagree": 0, "too_close_to_tell": 1}}, "HSE06-D3(BJ) against r²SCAN+rVV10": {"on_each_member's_sign": {"agree": 2, "disagree": 0}, "on_each_pair's_order": {"agree": 1, "disagree": 0}, "mean_difference": 0.115, "mean_absolute_difference_as_percent_of_the_mean_size": 54.8, "mean_absolute_difference_in_changes_between_members_as_percent_of_their_mean_size": 58.3}, "rev-vdW-DF2 against r²SCAN+rVV10": {"on_each_member's_sign": {"agree": 2, "disagree": 0}, "on_each_pair's_order": {"agree": 1, "disagree": 0}, "mean_difference": -0.075, "mean_absolute_difference_as_percent_of_the_mean_size": 35.7, "mean_absolute_difference_in_changes_between_members_as_percent_of_their_mean_size": 41.7}, "CCSD(T) on a cluster against r²SCAN+rVV10": {"on_each_member's_sign": {"agree": 0, "disagree": 0, "too_close_to_tell": 2}, "on_each_pair's_order": {"agree": 0, "disagree": 0, "too_close_to_tell": 1}, "mean_difference": 0.185, "mean_absolute_difference_as_percent_of_the_mean_size": 88.1, "mean_absolute_difference_in_changes_between_members_as_percent_of_their_mean_size": 108.3}, "RPBE against r²SCAN+rVV10": {"on_each_member's_sign": {"agree": 0, "disagree": 0, "too_close_to_tell": 2}, "on_each_pair's_order": {"agree": 0, "disagree": 0, "too_close_to_tell": 1}, "mean_difference": 0.225, "mean_absolute_difference_as_percent_of_the_mean_size": 107.1, "mean_absolute_difference_in_changes_between_members_as_percent_of_their_mean_size": 108.3}, "ωB97M-V on a cluster against r²SCAN+rVV10": {"on_each_member's_sign": {"agree": 2, "disagree": 0}, "on_each_pair's_order": {"agree": 1, "disagree": 0}, "mean_difference": 0.11, "mean_absolute_difference_as_percent_of_the_mean_size": 52.4, "mean_absolute_difference_in_changes_between_members_as_percent_of_their_mean_size": 66.7}}}, {"quantity": "the reaction energy, in eV", "methods_and_checks": ["Plane-wave PAW DFT on slabs in VASP 6.6.1, with no zero-point terms. A learned potential proposed the structures, r²SCAN+rVV10 converged them, and any other method is a single point on those. This sort of step hasn't been checked against measurements. Where 17 of our saddles' energies from the gas were set against experiments, mostly for small molecules on silicon and metals, r²SCAN+rVV10 was off by 0.38 eV on average (70% of their mean size), and too low in 16. On the same structures the error was 0.30 eV (55%) in rev-vdW-DF2, 0.28 eV (51%) in RPBE. These checks, and any counts of repeated searches, are from calculations in our DFT code, another code. On our DFT code's structures for 81 cases, VASP's barriers and energies differed from that code's by a mean 0.016 eV in r²SCAN+rVV10 (1.4% of their mean size), by 0.009 eV or less in HSE06-D3(BJ) and RPBE (under 1%), and by 0.031 eV in rev-vdW-DF2 (3%). In the 38 quickest of 64 cases that were repeated whole, r²SCAN+rVV10's values differed by a median 0.013 eV (1%). But three of those searches ended with another path or site, and had values up to fourfold, or 1.5 eV, apart. RPBE has no dispersion term, so can put a state that dispersion binds, as it does a large adsorbed molecule, far too high. The methods' agreement is therefore also counted without it. A value “on a cluster” is a hybrid's on the slab, corrected to the named method on a cluster that is cut from it, and so isn't independent of that hybrid's."], "members": [{"member": "SiCl₄", "note": "Its own record lists a doubt.", "r²SCAN+rVV10": -1.17, "HSE06-D3(BJ)": -1.11, "rev-vdW-DF2": -1.21, "RPBE": -1.05}, {"member": "Si₂Cl₆", "note": "Its own record lists a doubt.", "r²SCAN+rVV10": -0.99, "HSE06-D3(BJ)": -0.93, "rev-vdW-DF2": -1.05, "RPBE": -1.03}], "agreement": {"margin": 0.03, "all methods but RPBE": {"on_each_member's_sign": {"agree": 2, "disagree": 0}, "on_each_pair's_order": {"agree": 1, "disagree": 0}}, "all methods": {"on_each_member's_sign": {"agree": 2, "disagree": 0}, "on_each_pair's_order": {"agree": 0, "disagree": 0, "too_close_to_tell": 1}}, "HSE06-D3(BJ) against r²SCAN+rVV10": {"on_each_member's_sign": {"agree": 2, "disagree": 0}, "on_each_pair's_order": {"agree": 1, "disagree": 0}, "mean_difference": 0.06, "mean_absolute_difference_as_percent_of_the_mean_size": 5.6, "mean_absolute_difference_in_changes_between_members_as_percent_of_their_mean_size": 0.0}, "rev-vdW-DF2 against r²SCAN+rVV10": {"on_each_member's_sign": {"agree": 2, "disagree": 0}, "on_each_pair's_order": {"agree": 1, "disagree": 0}, "mean_difference": -0.05, "mean_absolute_difference_as_percent_of_the_mean_size": 4.6, "mean_absolute_difference_in_changes_between_members_as_percent_of_their_mean_size": 11.1}, "RPBE against r²SCAN+rVV10": {"on_each_member's_sign": {"agree": 2, "disagree": 0}, "on_each_pair's_order": {"agree": 0, "disagree": 0, "too_close_to_tell": 1}, "mean_difference": 0.04, "mean_absolute_difference_as_percent_of_the_mean_size": 7.4, "mean_absolute_difference_in_changes_between_members_as_percent_of_their_mean_size": 88.9}}}]}